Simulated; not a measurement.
{"series": "Core levels of the products of the adsorption of compounds of Ru on bare W(110)", "what_changes": "the ligands", "about": "These values are gathered from the members' own records, and the series may have further members that aren't given here. A pair of members is compared in the methods that have both. The methods disagree on it if two put it in opposite orders, each by more than any stated margin, and it's otherwise too close to tell if one is within that margin. Signs are counted likewise. A percentage is null where the mean size is within the margin. Agreement between methods doesn't show that they're right.", "quantities": [{"quantity": "Ru 3d5/2 binding energy from the Fermi level, in eV", "methods_and_checks": ["Plane-wave PAW DFT in VASP 6.6.1, as the difference of total energies with and without a core hole, corrected on a surface for the hole's periodic images. Each functional takes the same structure, which r²SCAN+rVV10 in our DFT code relaxed, mostly from a learned potential's proposal. Each element's binding energies are tied to one measured line, so the functionals' agreement on their size shows little, and it's their changes between members that test them. The runs have a frozen core, and on our test molecules r²SCAN's 2p shifts of Al, Si, P and S were on average 6 to 7% larger than all-electron PySCF's, by up to 0.6 eV, and some metals' were off by as large a share or more. A small shift whose initial- and final-state parts nearly cancel can be off by a larger one. A member with unlike atoms of an element gives the sort that its note names. Unless the quantity names an element, that atom can be of another element from one member to the next, as the one that binds comes first. Outside metals each face has its own zero, its vacuum level, so a change of binding energy between faces includes that of their potentials, and spectra wouldn't show it as it stands. Members can differ in their site and coverage, and their own records have the known errors."], "members": [{"member": "RuO4", "note": "3d5/2 of Ru, bonded to 4 W of the surface; its own record has a doubt; its sort is unchecked against measurements", "r²SCAN": 278.95, "RPBE": 278.94, "PBEsol": 278.95}, {"member": "Ru(chd)(CO)3", "note": "3d5/2 of Ru in C8H8O2Ru, bonded to 6 C, and to 2 W of the surface; its own record has a doubt; its sort is unchecked against measurements", "r²SCAN": 280.13, "RPBE": 280.11, "PBEsol": 280.06}, {"member": "Ru(dmbd)(CO)3", "note": "3d5/2 of Ru in C8H10O2Ru, bonded to 6 C, and to 2 W of the surface; its sort is unchecked against measurements", "r²SCAN": 280.4, "RPBE": 280.36, "PBEsol": 280.3}], "agreement": {"margin": 0.1, "all methods": {"on_each_member's_sign": {"agree": 3, "disagree": 0}, "on_each_pair's_order": {"agree": 3, "disagree": 0}}, "RPBE against r²SCAN": {"on_each_member's_sign": {"agree": 3, "disagree": 0}, "on_each_pair's_order": {"agree": 3, "disagree": 0}, "mean_difference": -0.0233, "mean_absolute_difference_as_percent_of_the_mean_size": 0.0, "mean_absolute_difference_in_changes_between_members_as_percent_of_their_mean_size": 2.1}, "PBEsol against r²SCAN": {"on_each_member's_sign": {"agree": 3, "disagree": 0}, "on_each_pair's_order": {"agree": 3, "disagree": 0}, "mean_difference": -0.0567, "mean_absolute_difference_as_percent_of_the_mean_size": 0.0, "mean_absolute_difference_in_changes_between_members_as_percent_of_their_mean_size": 6.9}}}, {"quantity": "shift of the named atom's line from the free molecule's, in eV", "methods_and_checks": ["Plane-wave PAW DFT in VASP 6.6.1, as the difference of total energies with and without a core hole, corrected on a surface for the hole's periodic images. Each functional takes the same structure, which r²SCAN+rVV10 in our DFT code relaxed, mostly from a learned potential's proposal. Each element's binding energies are tied to one measured line, so the functionals' agreement on their size shows little, and it's their changes between members that test them. The runs have a frozen core, and on our test molecules r²SCAN's 2p shifts of Al, Si, P and S were on average 6 to 7% larger than all-electron PySCF's, by up to 0.6 eV, and some metals' were off by as large a share or more. A small shift whose initial- and final-state parts nearly cancel can be off by a larger one. A member with unlike atoms of an element gives the sort that its note names. Unless the quantity names an element, that atom can be of another element from one member to the next, as the one that binds comes first. Outside metals each face has its own zero, its vacuum level, so a change of binding energy between faces includes that of their potentials, and spectra wouldn't show it as it stands. Members can differ in their site and coverage, and their own records have the known errors."], "members": [{"member": "RuO4", "note": "3d5/2 of Ru, bonded to 4 W of the surface; counted from free RuO4's Ru bonded to 4 O; its own record has a doubt; its sort is unchecked against measurements", "r²SCAN": -11.79, "RPBE": -11.25, "PBEsol": -10.97}, {"member": "Ru(chd)(CO)3", "note": "3d5/2 of Ru in C8H8O2Ru, bonded to 6 C, and to 2 W of the surface; counted from free Ru(chd)(CO)3's Ru bonded to 7 C; its own record has a doubt; its sort is unchecked against measurements", "r²SCAN": -2.37, "RPBE": -2.43, "PBEsol": -2.26}, {"member": "Ru(dmbd)(CO)3", "note": "3d5/2 of Ru in C8H10O2Ru, bonded to 6 C, and to 2 W of the surface; counted from free Ru(dmbd)(CO)3's Ru bonded to 7 C; its sort is unchecked against measurements", "r²SCAN": -2.09, "RPBE": -2.17, "PBEsol": -2.0}], "agreement": {"margin": 0.1, "all methods": {"on_each_member's_sign": {"agree": 3, "disagree": 0}, "on_each_pair's_order": {"agree": 3, "disagree": 0}}, "RPBE against r²SCAN": {"on_each_member's_sign": {"agree": 3, "disagree": 0}, "on_each_pair's_order": {"agree": 3, "disagree": 0}, "mean_difference": 0.133, "mean_absolute_difference_as_percent_of_the_mean_size": 4.2, "mean_absolute_difference_in_changes_between_members_as_percent_of_their_mean_size": 6.4}, "PBEsol against r²SCAN": {"on_each_member's_sign": {"agree": 3, "disagree": 0}, "on_each_pair's_order": {"agree": 3, "disagree": 0}, "mean_difference": 0.34, "mean_absolute_difference_as_percent_of_the_mean_size": 6.3, "mean_absolute_difference_in_changes_between_members_as_percent_of_their_mean_size": 7.5}}}, {"quantity": "O 1s binding energy from the Fermi level, in eV", "methods_and_checks": ["Plane-wave PAW DFT in VASP 6.6.1, as the difference of total energies with and without a core hole, corrected on a surface for the hole's periodic images. Each functional takes the same structure, which r²SCAN+rVV10 in our DFT code relaxed, mostly from a learned potential's proposal. Each element's binding energies are tied to one measured line, so the functionals' agreement on their size shows little, and it's their changes between members that test them. The runs have a frozen core, and on our test molecules r²SCAN's 2p shifts of Al, Si, P and S were on average 6 to 7% larger than all-electron PySCF's, by up to 0.6 eV, and some metals' were off by as large a share or more. A small shift whose initial- and final-state parts nearly cancel can be off by a larger one. A member with unlike atoms of an element gives the sort that its note names. Unless the quantity names an element, that atom can be of another element from one member to the next, as the one that binds comes first. Outside metals each face has its own zero, its vacuum level, so a change of binding energy between faces includes that of their potentials, and spectra wouldn't show it as it stands. Members can differ in their site and coverage, and their own records have the known errors."], "members": [{"member": "RuO4", "note": "1s of O, bonded to 3 W of the surface; its own record has a doubt; its sort is unchecked against measurements", "r²SCAN": 530.42, "RPBE": 530.5, "PBEsol": 530.7}, {"member": "Ru(chd)(CO)3", "note": "1s of O in C8H8O2Ru, bonded to C, and to W of the surface; its own record has a doubt; its sort is unchecked against measurements", "r²SCAN": 530.69, "RPBE": 530.75, "PBEsol": 530.91}, {"member": "Ru(dmbd)(CO)3", "note": "1s of O in C8H10O2Ru, bonded to C, and to 2 W of the surface; its sort is unchecked against measurements", "r²SCAN": 531.24, "RPBE": 531.3, "PBEsol": 531.49}], "agreement": {"margin": 0.1, "all methods": {"on_each_member's_sign": {"agree": 3, "disagree": 0}, "on_each_pair's_order": {"agree": 3, "disagree": 0}}, "RPBE against r²SCAN": {"on_each_member's_sign": {"agree": 3, "disagree": 0}, "on_each_pair's_order": {"agree": 3, "disagree": 0}, "mean_difference": 0.0667, "mean_absolute_difference_as_percent_of_the_mean_size": 0.0, "mean_absolute_difference_in_changes_between_members_as_percent_of_their_mean_size": 2.4}, "PBEsol against r²SCAN": {"on_each_member's_sign": {"agree": 3, "disagree": 0}, "on_each_pair's_order": {"agree": 3, "disagree": 0}, "mean_difference": 0.25, "mean_absolute_difference_as_percent_of_the_mean_size": 0.0, "mean_absolute_difference_in_changes_between_members_as_percent_of_their_mean_size": 7.3}}}, {"quantity": "shift from the substrate's own line, of a surface atom that the species has changed, in eV", "methods_and_checks": ["Plane-wave PAW DFT in VASP 6.6.1, as the difference of total energies with and without a core hole, corrected on a surface for the hole's periodic images. Each functional takes the same structure, which r²SCAN+rVV10 in our DFT code relaxed, mostly from a learned potential's proposal. Each element's binding energies are tied to one measured line, so the functionals' agreement on their size shows little, and it's their changes between members that test them. The runs have a frozen core, and on our test molecules r²SCAN's 2p shifts of Al, Si, P and S were on average 6 to 7% larger than all-electron PySCF's, by up to 0.6 eV, and some metals' were off by as large a share or more. A small shift whose initial- and final-state parts nearly cancel can be off by a larger one. A member with unlike atoms of an element gives the sort that its note names. Unless the quantity names an element, that atom can be of another element from one member to the next, as the one that binds comes first. Outside metals each face has its own zero, its vacuum level, so a change of binding energy between faces includes that of their potentials, and spectra wouldn't show it as it stands. Members can differ in their site and coverage, and their own records have the known errors."], "members": [{"member": "RuO4", "note": "4f7/2 of surface W bonded to 10 W, and to O of the species; its own record has a doubt; its sort is unchecked against measurements", "r²SCAN": -0.13, "RPBE": -0.13, "PBEsol": -0.13}, {"member": "Ru(chd)(CO)3", "note": "4f7/2 of surface W bonded to 10 W, and to C and Ru of the species; its own record has a doubt; its sort is unchecked against measurements", "r²SCAN": 0.0, "RPBE": -0.01, "PBEsol": -0.02}, {"member": "Ru(dmbd)(CO)3", "note": "4f7/2 of surface W bonded to 10 W, and to 2 C of the species; its sort is unchecked against measurements", "r²SCAN": -0.17, "RPBE": -0.16, "PBEsol": -0.17}], "agreement": {"margin": 0.1, "all methods": {"on_each_member's_sign": {"agree": 2, "disagree": 0, "too_close_to_tell": 1}, "on_each_pair's_order": {"agree": 2, "disagree": 0, "too_close_to_tell": 1}}, "RPBE against r²SCAN": {"on_each_member's_sign": {"agree": 2, "disagree": 0, "too_close_to_tell": 1}, "on_each_pair's_order": {"agree": 2, "disagree": 0, "too_close_to_tell": 1}, "mean_difference": 0.0, "mean_absolute_difference_as_percent_of_the_mean_size": 6.7, "mean_absolute_difference_in_changes_between_members_as_percent_of_their_mean_size": 11.8}, "PBEsol against r²SCAN": {"on_each_member's_sign": {"agree": 2, "disagree": 0, "too_close_to_tell": 1}, "on_each_pair's_order": {"agree": 2, "disagree": 0, "too_close_to_tell": 1}, "mean_difference": -0.00667, "mean_absolute_difference_as_percent_of_the_mean_size": 6.7, "mean_absolute_difference_in_changes_between_members_as_percent_of_their_mean_size": 11.8}}}, {"quantity": "C 1s binding energy from the Fermi level, in eV", "methods_and_checks": ["Plane-wave PAW DFT in VASP 6.6.1, as the difference of total energies with and without a core hole, corrected on a surface for the hole's periodic images. Each functional takes the same structure, which r²SCAN+rVV10 in our DFT code relaxed, mostly from a learned potential's proposal. Each element's binding energies are tied to one measured line, so the functionals' agreement on their size shows little, and it's their changes between members that test them. The runs have a frozen core, and on our test molecules r²SCAN's 2p shifts of Al, Si, P and S were on average 6 to 7% larger than all-electron PySCF's, by up to 0.6 eV, and some metals' were off by as large a share or more. A small shift whose initial- and final-state parts nearly cancel can be off by a larger one. A member with unlike atoms of an element gives the sort that its note names. Unless the quantity names an element, that atom can be of another element from one member to the next, as the one that binds comes first. Outside metals each face has its own zero, its vacuum level, so a change of binding energy between faces includes that of their potentials, and spectra wouldn't show it as it stands. Members can differ in their site and coverage, and their own records have the known errors."], "members": [{"member": "Ru(chd)(CO)3", "note": "1s of C in CO, bonded to O, and to 4 W of the surface; its own record has a doubt; its sort is unchecked against measurements", "r²SCAN": 284.75, "RPBE": 284.75, "PBEsol": 284.97}, {"member": "Ru(dmbd)(CO)3", "note": "1s of C in C8H10O2Ru, bonded to O and Ru, and to 3 W of the surface; the mean of 1 at 284.37 and 1 at 284.84 in r²SCAN; its sort is unchecked against measurements", "r²SCAN": 284.61, "RPBE": 284.66, "PBEsol": 284.88}], "agreement": {"margin": 0.1, "all methods": {"on_each_member's_sign": {"agree": 2, "disagree": 0}, "on_each_pair's_order": {"agree": 0, "disagree": 0, "too_close_to_tell": 1}}, "RPBE against r²SCAN": {"on_each_member's_sign": {"agree": 2, "disagree": 0}, "on_each_pair's_order": {"agree": 0, "disagree": 0, "too_close_to_tell": 1}, "mean_difference": 0.025, "mean_absolute_difference_as_percent_of_the_mean_size": 0.0, "mean_absolute_difference_in_changes_between_members_as_percent_of_their_mean_size": 35.7}, "PBEsol against r²SCAN": {"on_each_member's_sign": {"agree": 2, "disagree": 0}, "on_each_pair's_order": {"agree": 0, "disagree": 0, "too_close_to_tell": 1}, "mean_difference": 0.245, "mean_absolute_difference_as_percent_of_the_mean_size": 0.1, "mean_absolute_difference_in_changes_between_members_as_percent_of_their_mean_size": 35.7}}}]}